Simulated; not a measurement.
{"formula": "Sr3Cu2Sc2O5S2", "space_group": "I4/mmm", "property": "a calculation that gave no result", "of": "the paramagnet's gap, local moments and mass enhancement, from its d electrons' repulsion", "method": {"name": "DFT+DMFT, starting from the crystal as relaxed in r²SCAN", "program": "Quantum ESPRESSO 7.5", "settings": {"double_counting": "following", "kelvin": 600, "anion_u": true}, "in_general": "Dynamical mean-field theory solves open d shells' density–density repulsion by quantum Monte Carlo, without magnetic order, spin–orbit coupling or correlations between atoms. It starts from DFT, with a fixed U lowering anions' p levels. U is from linear response (±0.5 eV), and J 70% of the atom's. Gaps are mostly within 1 eV of measurement (Fe₂O₃'s is nearly doubled), γ within about threefold. Some Mott insulators stay metallic. Its bands are r²SCAN's, or PBEsol's if that loop fails, lets a d count run away or loses a high spin. In our tests its gaps on r²SCAN's and PBEsol's bands differed by up to about 0.8 eV, either way. On r²SCAN's its γ was lower in 9 of 10 metals, typically by 15%, and so further below measurement in 8. On r²SCAN's bands over a third of the high-spin oxides of Mn, Fe and Co didn't settle, and so got no values. On PBEsol's, the fluoride MnF₂'s gap is 2 to 4 eV too narrow. Quantum ESPRESSO gives the bands and U. TRIQS gives the orbitals and lattice sums, and w2dynamics the Monte Carlo, which TRIQS repeats. Our own scripts run the loop, fit the self-energy, and derive gaps, masses and γ."}, "notes": ["Its times may leave out other runs that it had begun."], "structure": {"cell": {"a": 4.068, "c": 25.936}, "sites": [["Sr", "2a", 0, 0, 0], ["Sr", "4e", 0, 0, 0.1445], ["Cu", "4d", 0, 0.5, 0.25], ["Sc", "4e", 0, 0, 0.4237], ["O", "2b", 0, 0, 0.5], ["O", "8g", 0, 0.5, 0.0864], ["S", "4e", 0, 0, 0.3009]], "relaxed_in": "r²SCAN", "starting_structure": "a measured one from the Crystallography Open Database"}, "notes_on_the_results": {"notes": ["In PBEsol without spin, the d shell of Cu has under 0.25 states in the nearest 1.5 eV of the filled bands or of the empty ones. That is this method's cut-off, so it finds no open shell to correlate."]}, "run_times": {"this_calculation": ["Quantum ESPRESSO, PBEsol ground state with its orbital projections (14 atoms): 38 s on 16 vCPUs (Intel Xeon)."]}}